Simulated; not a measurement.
{"subject": "Segregation of B to the coincidence interface of Cu(111) with O-terminated α-quartz SiO2(0001)", "series": ["Guests at the coincidence interface of Cu(111) with O-terminated α-quartz SiO2(0001), in which the guest changes", "B at the interfaces of Cu (fcc), in which the other material or the faces that meet changes"], "method": "Plane-wave PAW r²SCAN, at a cutoff of 540 eV, with no spin–orbit coupling, zero-point energy or entropy. The periodic cell has 138 sites and one guest for every 0.66 nm² of the interface, 8.8 Å from its images. Its size is fixed, and its second interface, whose atoms are held, is 14.3 Å away across the Cu. The learned potential PET-MAD proposed forms at the interface from 66 starts. r²SCAN relaxed 4 of those forms, mostly the likeliest to be lowest. The perfect crystal, in a cell of 108 sites, was searched likewise. The starts had the guest both on sites and in holes, and an atom that it replaces goes to the perfect crystal. A guest beside a vacancy wasn't tried, and a large one may lie lower there. Nor was it tried on the sites of the SiO2 or inside that, where it may lie lower. Relaxations ran to 0.015 eV/Å, looser than the program's default, on 6 k-points with a Gaussian smearing of 0.25 eV. Each energy is a single point on 36 k-points, at a smearing of 0.15 eV, with a search for lower electronic states, extrapolated to no smearing. In those the program solves a few k-points and interpolates to the rest, which isn't its default, and the search's trials take a coarser mesh. The other cells' meshes are about as dense. The other methods are such single points on r²SCAN's lowest structures, scaled to their own volume of Cu: PBEsol (510 eV, lengths × 0.9964) and RPBE (510 eV, lengths × 1.0269). Neighbours are an element's atoms up to 1.25 times as far as its nearest. A segregation energy is a form's energy less that of the guest's lowest form in the perfect crystal, so a negative one means that the interface binds it. Whether the guest would dissolve or precipitate isn't tested.", "known_errors": "In our tests on 6 cases at interfaces, twice the area moved the lowest segregation energy by 0.04 eV on average (8% of the mean size, and at most 0.11 eV), and the change in the work of separation by 0.07 eV on average (8% of the mean size, and at most 0.18 eV). Harder searches on other potentials found a form over 0.05 eV lower, in the bulk or at the interface, in none of 20 random cases, and on the faces in 4 of 20. None of those tests had a compound wire or SiO2. ", "lab_check": "Too few measurements could be compared to pass or fail our segregation energies at interfaces. Against the only one, a loosely measured enthalpy at Al's interface with Al₂O₃, r²SCAN bound the guest too weakly, by 57% of the measured size.", "clean_interface": {"method": "r²SCAN", "surface_cells_of_wire_and_partner": [4, 1], "angle_between_their_shortest_lattice_vectors_deg": 0.0, "wire_strain_percent": 0, "partner_principal_strains_percent": [2.8, 2.8], "wire_thickness_A": 14.3, "partner_thickness_A": 10.9, "wire_atoms_in_a_full_layer": 12, "wire_atoms_added_at_the_interface": 3, "wires_outer_layers": [{"atoms": 3, "spacing_from_the_partners_first_layer_A": 0.12}, {"atoms": 12, "spacing_from_the_partners_first_layer_A": 2.1}], "pairs_across_the_interface": {"Cu-O": {"shortest_A": 1.81, "within_2.38_A": {"pairs_per_nm2": 18.1, "mean_A": 1.93}}, "Cu-Si": {"shortest_A": 2.73, "within_2.92_A": {"pairs_per_nm2": 9.0, "mean_A": 2.76}}}, "work_of_separation_J_m2": 4.25, "parted_face": "The faces keep the interface's own arrangement or number of atoms, so they aren't both perfect.", "work_of_adhesion_against_a_perfect_face_J_m2": 3.77, "work_of_parting_one_layer_within_the_wire_J_m2": 3.17, "bonds_that_the_partners_bare_face_formed_A": {"O-O": [1.61, 1.61, 1.61]}, "found_by": "learned potentials' searches over translations and the number of the wire's atoms, with the lowest forms relaxed in r²SCAN. The orientation and termination were chosen, and the interface was kept sharp."}, "in_the_perfect_crystal": [{"form": "interstitial", "r²SCAN": {"nearest_site_of_the_clean_cell_A": 1.79, "guest_to_neighbours_A": {"Cu": [1.94, 1.94, 1.94, 1.94, 1.94, 1.94]}, "guest_Voronoi_volume_A3": 7.3, "largest_move_of_the_host_A": 0.15, "guest_Bader_charge_e": -0.24}}, {"form": "in place of Cu", "r²SCAN": {"site_without_the_guest": {"neighbours": "12 Cu at a mean 2.53 Å", "Voronoi_volume_A3": 11.4}, "guest_to_neighbours_A": {"Cu": [2.45, 2.45, 2.45, 2.45, 2.45, 2.46, 2.47, 2.47, 2.47, 2.47, 2.48, 2.49]}, "guest_Voronoi_volume_A3": 10.6, "largest_move_of_the_host_A": 0.07, "guest_Bader_charge_e": -0.37, "above_the_lowest_eV": 0.14}}], "at_the_interface": [{"form": "in place of Cu, 0.7 Å from the plane, towards the SiO2 (the roomiest site)", "such_places_per_nm2": 4.52, "r²SCAN": {"site_without_the_guest": {"neighbours": "2 O at a mean 1.81 Å and 4 Cu at a mean 2.66 Å", "Voronoi_volume_A3": 13.3}, "guest_to_neighbours_A": {"O": [1.37, 1.38]}, "guest_Voronoi_volume_A3": 9.1, "largest_move_of_the_host_A": 0.97, "guest_Bader_charge_e": 1.6, "segregation_energy_eV": -3.18}}, {"form": "on a site of Cu, whose atom it has pushed into a hole, 0.7 Å from the plane, towards the SiO2", "such_places_per_nm2": 4.52, "r²SCAN": {"site_without_the_guest": {"neighbours": "2 O at a mean 1.81 Å and 4 Cu at a mean 2.66 Å", "Voronoi_volume_A3": 13.3}, "guest_to_neighbours_A": {"O": [1.38, 1.4]}, "guest_Voronoi_volume_A3": 8.0, "largest_move_of_the_host_but_for_the_pushed_atom_A": 0.99, "guest_Bader_charge_e": 1.52, "segregation_energy_eV": -2.72}}, {"form": "off its site, 0.5 Å from the plane, towards the SiO2, with one Cu site left empty 2.8 Å away", "such_places_per_nm2": 4.52, "r²SCAN": {"site_without_the_guest": {"neighbours": "1 O at a mean 2.05 Å and 10 Cu at a mean 2.59 Å", "Voronoi_volume_A3": 11.9}, "guest_off_that_site_A": 2.84, "guest_to_neighbours_A": {"O": [1.38, 1.4]}, "guest_Voronoi_volume_A3": 8.1, "largest_move_of_the_host_A": 2.42, "guest_Bader_charge_e": 1.5, "segregation_energy_eV": -2.28}}, {"form": "interstitial, 0.7 Å from the plane, towards the SiO2", "such_places_per_nm2": 4.52, "r²SCAN": {"nearest_site_of_the_clean_cell_A": 1.16, "guest_to_neighbours_A": {"O": [1.37, 1.42]}, "guest_Voronoi_volume_A3": 9.3, "largest_move_of_the_host_A": 0.95, "guest_Bader_charge_e": 1.44, "segregation_energy_eV": -2.14}}], "lowest_form": {"segregation_energy_eV": {"r²SCAN": -3.18, "PBEsol": -3.26, "RPBE": -2.94}, "agreement": "The methods agree on the sign. In r²SCAN, PBEsol and RPBE the interface binds the guest. They span 0.32 eV, or 10% of the largest."}, "cohesion": {"method": "The cell is parted between its two materials by 13 Å of vacuum, with a dipole correction, and relaxed. The change in the work of separation is the guest's energy on the faces less that in its lowest form at the interface (Rice and Wang's measure), so a positive one strengthens it and a negative one embrittles it. This is ideal brittle parting, with no plasticity, and it matters only as far as the guest gathers there. r²SCAN relaxed 3 of the potential's forms on the faces. The two materials stay joined at the cell's second interface.", "lab_check": "This sort missed its lab check, of the sign of a guest's effect on adhesion. With the guest in the lowest form that counted on either face, r²SCAN (in some cases r²SCAN+rVV10) had the right sign in 12 of 13 cases where it lowers a measured adhesion, and in 6 of 11 where it raises one (3 of 11 before we found values on oxides' faces unsound, and stopped counting them). With the guest kept on the wire's face those were 9 of 13 and 9 of 11. Most of the measurements are loose, and a bare face can be far more reactive than a real one.", "doubts": ["The bare oxygen-rich face is far more reactive than a real one, and the lowest way of pairing its oxygens wasn't searched for.", "Some of these results are doubtful; see the notes after them."], "with_the_guest_on_the_face_of_the_wire": {"form": "2.4 Å beneath the outermost plane of the face of Cu, which is only of adatoms, with one Cu site left empty 3.2 Å away", "r²SCAN": {"site_without_the_guest": {"neighbours": "5 Cu at a mean 2.42 Å"}, "guest_off_that_site_A": 3.16, "guest_to_neighbours_A": {"Cu": [1.95, 2.04, 2.05, 2.11, 2.12, 2.29]}, "guest_Voronoi_volume_A3": 8.8, "largest_move_of_the_host_A": 1.27, "guest_Bader_charge_e": -0.29, "change_in_work_function_eV": -0.01, "segregation_energy_eV": -1.25}, "change_in_work_of_separation_eV_per_guest": {"r²SCAN": 1.93, "PBEsol": 1.98, "RPBE": 2.0}, "at_this_coverage": {"r²SCAN": {"J_m2": 0.47, "percent_of_the_clean_work": 11.0}}, "agreement": "The methods agree on the sign. In r²SCAN, PBEsol and RPBE it raises the work of this parting, which may not be the easiest. They span 0.07 eV, or 4% of the largest."}, "with_the_guest_on_the_face_of_the_other_material": "No value is given. That parting may be the easier one.", "notes_on_the_results": {"doubts": ["The clean Cu parts more easily within itself, so this isn't where the joint would break, and its own atoms may also gain by staying on the other face."]}}, "structure": {"about": "The lowest form at the interface, relaxed in r²SCAN, in Å, from the guest outwards. The interface is normal to z.", "cell": [[7.585, 4.379, 0.0], [-7.585, 4.379, 0.0], [0.928, 1.624, 25.148]], "atoms": "B 0.00 0.00 0.00; O -0.95 -0.54 0.83; O 1.09 0.68 0.51; Cu 0.50 -1.10 -1.80; Cu -0.73 1.00 -1.80; Si -1.04 -2.07 1.42; Cu 1.80 1.04 -1.75; Si 1.25 2.04 1.42; Cu -2.00 -1.13 -1.86; O 0.40 -2.29 2.08; O 0.29 1.86 2.69; O -1.26 -3.12 0.22; O 0.89 3.29 0.46; Cu 3.07 -1.13 -1.58; O 3.46 -1.01 0.48; Cu 0.54 3.24 -1.61; O -3.56 0.79 0.37; Cu -3.27 1.01 -1.64; Cu -0.75 -3.31 -1.70; O -2.19 2.44 1.98; Cu -0.73 -0.41 -3.89; Si -1.20 2.12 3.23; O -2.24 -2.30 2.48; O 2.78 2.25 1.94; Cu 1.76 -3.29 -1.84; Cu 1.83 -0.42 -3.78; Cu 0.54 1.81 -3.78; Si 1.49 -2.40 3.26; O -1.72 0.80 3.98; Si -3.65 2.08 1.35; O 1.55 -1.04 4.12; Cu 0.51 -2.59 -3.81; Cu -2.01 1.76 -3.79; Cu 4.29 1.07 -1.91; Cu 4.90 0.11 0.24; Cu -3.26 -0.39 -3.83; Cu -4.53 -1.17 -1.89; Cu -1.98 -2.60 -3.85; Cu -5.16 -0.09 0.24; Cu 3.04 1.77 -3.86; O 3.49 0.79 3.97; Si 3.87 2.13 3.15; Cu 3.08 -2.58 -3.74; O -1.11 3.42 4.18; Si 2.43 0.04 4.95; O -4.66 1.72 2.57; O -3.71 -0.97 4.13; Si -2.76 0.04 4.96; Cu 4.32 -0.43 -3.83; O 1.41 1.11 5.61; Cu 0.56 0.33 -5.86; Cu 5.59 -1.18 -1.82; Cu -1.99 0.33 -5.90; Cu -0.72 -1.88 -5.91; O -1.88 -0.75 6.06; Cu 1.81 -1.87 -5.84; Cu -0.73 2.51 -5.84; O -1.12 -3.23 5.62; Cu 3.07 0.31 -5.89; Cu 1.80 2.52 -5.89; Si -0.14 4.40 5.03; O -3.72 1.13 5.64; O 3.28 -0.71 6.09; Cu -5.81 -0.40 -3.83; Cu -3.25 -1.87 -5.88; Cu 0.53 -4.06 -5.88; O 0.63 3.59 6.17; Si -1.33 -2.10 6.77; Si 1.19 2.21 6.79; Cu -4.53 0.33 -5.87; Cu 4.33 -1.88 -5.87; O 0.09 -1.86 7.48; O -6.56 0.71 4.14; Cu 6.87 -0.40 -3.75; Cu 0.55 -1.14 -7.92; O 0.09 1.68 7.85; Cu -0.71 1.05 -7.93; Cu 5.60 0.31 -5.87; Si -3.85 2.27 6.78; Cu 1.81 1.05 -7.94; O -2.41 2.50 7.46; Cu -1.99 -1.14 -7.95; O 2.62 2.49 7.48; Cu 3.07 -1.14 -7.94; Cu 0.54 3.24 -7.94; Cu -3.25 1.05 -7.94; Cu -0.72 -3.33 -7.95; Cu 1.80 -3.33 -7.93; Si -1.34 2.00 8.56; Si 1.19 -2.38 8.56; Cu 4.34 1.05 -7.94; Cu -4.51 -1.14 -7.94; O -4.96 1.78 7.83; O 5.15 1.76 7.83; Si 3.72 2.00 8.56; O -1.82 0.69 9.36; Cu 5.60 -1.15 -7.92; O 1.38 -1.21 9.70; O 3.24 0.69 9.36; Cu -0.70 -0.41 -9.98; Cu 1.81 -0.41 -10.00; Cu 0.55 1.77 -10.01; O -1.15 3.17 9.70; Cu -1.98 1.78 -10.00; Cu 0.55 -2.60 -10.00; O -3.68 -1.21 9.70; Cu -3.25 -0.41 -10.00; Cu -1.98 -2.60 -10.02; Cu 3.08 -2.61 -10.01; Cu 1.56 0.53 10.72; Cu 4.35 -0.42 -9.98; Cu -0.73 -4.79 -10.00; Cu -0.97 0.45 11.09; Cu -4.50 -2.60 -10.00; Cu -3.49 0.53 10.72; Cu 0.17 -1.72 11.17; Cu 0.24 2.63 11.07; Cu -2.29 -1.75 11.07; Cu -5.76 -0.41 -9.98; Cu 2.77 -1.75 11.07; O -6.87 0.69 9.36; Cu -2.36 2.66 11.17; Cu 2.70 2.66 11.17; Cu 4.09 0.45 11.09; Cu 0.54 0.29 -12.10; Cu -1.97 0.30 -12.01; Cu -0.69 -1.85 -12.06; Cu 1.81 -1.87 -12.08; Cu -0.72 2.51 -12.08; Cu 3.09 0.30 -12.01; Cu 6.62 0.53 10.72; Cu -6.03 0.45 11.09; Cu -3.24 -1.87 -12.08; Cu 0.56 -4.08 -12.01; Cu -4.52 0.29 -12.10; Cu -1.99 -4.09 -12.10; Cu 4.37 -1.85 -12.06; Cu -5.74 -1.85 -12.06"}, "run_times": ["relaxations with the learned potential PET-MAD, which propose the guest's sites, 4 runs (108 to 138 atoms): 211 to 723 s each on 16 vCPUs (AMD EPYC, Intel Xeon).", "r²SCAN relaxation, 14 runs (108 to 139 atoms): 102 to 1,110 s each on 8 vCPUs (AMD EPYC, Intel Xeon).", "r²SCAN single point, with a search for lower electronic states, in the DFT code, 2 runs (108 to 138 atoms): 44 s each on one H200.", "r²SCAN single point, with a search for lower electronic states, in the DFT code, 9 runs (108 to 139 atoms): 558 to 2,418 s each on 16 vCPUs (AMD EPYC, Intel Xeon).", "PBEsol stresses of the perfect crystal, for its lattice, in the DFT code (1 atoms): 4 s on 16 vCPUs (AMD EPYC).", "PBEsol single point, with a search for lower electronic states, in the DFT code (109 atoms): 419 s on 16 vCPUs (AMD EPYC 9755).", "PBEsol single point, with a search for lower electronic states, in the DFT code (108 atoms): 24 s on one H200.", "RPBE stresses of the perfect crystal, for its lattice, in the DFT code (1 atoms): 5 s on 16 vCPUs (AMD EPYC).", "RPBE single point, with a search for lower electronic states, in the DFT code (109 atoms): 393 s on 16 vCPUs (Intel Xeon).", "RPBE single point, with a search for lower electronic states, in the DFT code, 3 runs (108 to 138 atoms): 30 to 48 s each on one H200.", "PBEsol single point, with a search for lower electronic states, in the DFT code, 5 runs (138 atoms): 28 to 45 s each on one H100.", "RPBE single point, with a search for lower electronic states, in the DFT code, 3 runs (138 atoms): 28 to 45 s each on one H100.", "r²SCAN relaxation (138 atoms): 218 s on 16 vCPUs (AMD EPYC).", "r²SCAN relaxation, 6 runs (138 to 139 atoms): 14 to 29 s each on one H100."]}